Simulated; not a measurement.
{"formula": "Rh2VSn", "space_group": "I4/mmm", "property": "relaxed structure and ground state", "method": {"name": "AM05", "program": "VASP 6.6.1", "in_general": "The crystal is relaxed with density functional theory in VASP, a plane-wave PAW code, using AM05, a GGA functional, with spin. DFT starts from a learned potential's guess (PET-MAD or PET-OMat) where that lies near the starting structure, and from the starting structure too where the guess goes far. A few collinear magnetic orders are tried wherever a moment survives, and the relaxation keeps the starting symmetry unless such an order lowers it. All this is at 0 K, for perfectly ordered crystals, without zero-point energy, spin–orbit coupling, a Hubbard U or long-range dispersion forces. VASP gives the energies, forces and stresses, and our own optimiser moves the atoms and the cell, with the stress corrected for the finite cutoff."}, "values": {"volume_Å3_per_atom": 14.73, "density_g_per_cm3": 10.58, "formation_energy_eV_per_atom": -0.429, "band_gap_eV": 0.0, "magnetic_order": "ferromagnetic", "net_spin_moment_μB_per_formula_unit": 1.13, "largest_atomic_spin_moment_μB": 0.99}, "structure": {"cell": {"a": 4.008, "c": 7.334}, "sites": [["Rh", "4d", 0, 0.5, 0.25], ["V", "2a", 0, 0, 0], ["Sn", "2b", 0, 0, 0.5]], "relaxed_in": "AM05", "starting_structure": "a measured one from the Crystallography Open Database", "before_relaxation": {"space_group": "I4/mmm", "cell": {"a": 4.062, "c": 7.291}, "sites": [["Rh", "4d", 0, 0.5, 0.25], ["V", "2a", 0, 0, 0], ["Sn", "2b", 0, 0, 0.5]]}}, "measured": ["Measured at an unlisted temperature: a = 4.062 Å and c = 7.291 Å (Suits, Solid State Communications 18, 423, 1976; COD 1522974). The relaxed volume is 2.1% smaller."], "notes_on_the_results": {"notes": ["Relaxed Rh₂VSn: space group I4/mmm, 4 atoms in the primitive cell, 14.73 Å³ per atom, 10.58 g/cm³", "Neighbours: Rh has 4 V at 2.72 Å, 4 Sn at 2.72 Å and 4 Rh at 2.83 Å [cuboctahedron]. V has 8 Rh at 2.72 Å and 4 Sn at 2.83 Å [cuboctahedron]. Sn has 8 Rh at 2.72 Å and 4 V at 2.83 Å [cuboctahedron].", "Formation energy: −0.429 eV per atom, from fcc Rh (space group Fm-3m), bcc V (space group Im-3m) and grey Sn (space group Fd-3m).", "Magnetism: ferromagnetic, with a net moment of 1.13 μB per formula unit (μ₀M = 0.223 T). The moments within atomic spheres, whose radii are about 0.4 of each atom's shortest bond and so grow with it, are V 0.99 μB.", "This is the lowest state found from seven collinear starts. On the structure relaxed from parallel spins, rougher runs with fewer k-points give the states these energies in meV per V, by the share of V–V pairs that are opposed: parallel, 0; none at 4.00 Å, all at 4.64 Å and none at 7.35 Å, +10.6; half at 4.00 Å, half at 4.64 Å and all at 7.35 Å, +10.8; half at 4.00 Å, 1/4 at 4.64 Å and none at 7.35 Å, +22; all at 4.00 Å, half at 4.64 Å and all at 7.35 Å, +27. With each relaxed and with the full k-points, the best other state lies 9.5 meV per V higher. The list leaves out further states, from +29 up.", "Band gap (AM05): none, so it is a metal. The density of states at the Fermi level, averaged over about 0.1 eV, is 0.92 per eV per atom. Its spin polarisation is 76%, in favour of the majority spin."]}, "run_times": {"this_calculation": ["VASP, AM05 single point, 8 runs: from 22 s (4 atoms, 432 k-points, light settings) to 4.2 min (8 atoms, 1,000 k-points, spin-polarised) on 16 vCPUs, summing to 12 min.", "VASP, AM05 single point, 2 runs (16 atoms, 128 k-points, spin-polarised, light settings): 3.5 to 4.3 min each on 32 vCPUs (Intel Xeon).", "The learned potential PET-OMat, finite-difference Hessian to precondition DFT's relaxation, 4 runs: from 10 s to 12 s (both of those: 4 atoms) on 4 vCPUs (AMD EPYC), summing to 44 s.", "VASP, AM05 relaxation, 4 runs (spin-polarised, 3 steps): from 2.0 min (4 atoms, 400 k-points) to 7.2 min (8 atoms, 1,000 k-points) on 16 vCPUs, summing to 17 min.", "VASP, AM05 single point with band energies (4 atoms, 2,000 k-points, bands at 199 k-points, spin-polarised): 2.9 min on 16 vCPUs (Intel Xeon).", "Together these used 13 vCPU-hours."]}}